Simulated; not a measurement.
{"formula": "BaMnFeF7", "space_group": "P2_1/c", "property": "surface energy and band edges", "of": {"face": "(0 1 0)", "termination": "F, with F at 0.55 Å beneath it as cut"}, "method": {"name": "r²SCAN+U (U = 1.7 eV on Mn and 2.5 eV on Fe) on a slab, with HSE06 for the band edges that are marked so", "program": "dft", "known_error": "Magnets with a gap are untested, and on ten faces of other crystals ionisation energies were on average 0.8 eV too low in r²SCAN and 0.4 eV off in HSE06, and up to 1.7 and 1.1 too low. No slab in those tests had a U."}, "notes": ["The slab was started in the crystal's magnetic order, and no other was tried at the face.", "The band edges are the crystal's own, and leave out the face's states in the gap.", "The moments are sizes, for each element's outermost atoms, however deep those lie. Each is within a sphere whose radius is about 0.4 of its atom's shortest bond, so a change in that bond at the face changes the value by that alone.", "The cut isn't flat, but goes round some atoms.", "The cut breaks 15.9 Ba–F (2.61 to 3.11 Å) and 4.0 Mn–F (2.14 Å) bonds per nm², for the two new faces together.", "With a U, the d or f electrons at a face may have several states, and no other was sought.", "The slab is bare and stoichiometric. A learned potential (PET-OMat) chose its cut and starting positions, from which r²SCAN+U relaxed it, with its middle held. A reconstruction may have been missed.", "The remaining notes are on the crystal's structure and ground state.", "In our tests on five chlorides and bromides, the gap in r²SCAN with a U was up to 1.5 eV too narrow. We have tested no fluoride, whose gap may be several eV too narrow.", "r²SCAN+U can choose the wrong magnetic order, or give one to a crystal that really has none."], "structure": {"cell": {"a": 5.513, "b": 10.99, "c": 9.16, "beta": 94.55}, "sites": [["Ba", "4e", 0.2277, 0.1678, 0.0411], ["Mn", "4e", 0.188, 0.5642, 0.1197], ["Fe", "4e", 0.3058, 0.6214, 0.7349], ["F", "4e", 0.013, 0.5185, 0.7176], ["F", "4e", 0.0988, 0.735, 0.2129], ["F", "4e", 0.1423, 0.1, 0.5076], ["F", "4e", 0.2871, 0.5961, 0.5235], ["F", "4e", 0.3433, 0.6471, 0.9429], ["F", "4e", 0.4056, 0.2151, 0.7841], ["F", "4e", 0.4922, 0.0296, 0.2531]], "relaxed_in": "r²SCAN+U (U = 1.7 eV on Mn and 2.5 eV on Fe)", "starting_structure": "a measured one from the Crystallography Open Database", "slab": {"atoms": 80, "thickness_A": 22.0, "surface_cell": {"a": 5.51, "b": 9.16, "gamma": 94.5}}}, "values": {"surface_energy_J_per_m2": 0.63, "ionisation_energy_eV": 6.26, "electron_affinity_eV": 4.47, "ionisation_energy_hse06_eV": 6.98, "electron_affinity_hse06_eV": 4.12, "gap_at_face_eV": 1.57, "empty_surface_states_below_conduction_bottom_eV": 0.23, "tensile_surface_stress_averaged_over_directions_N_per_m": -0.2, "outer_atoms_move_out_from_slab_middle_A": {"F": -0.1}, "moment_within_spheres_of_topmost_atoms_μB": {"Fe": 3.98, "Mn": 4.1}, "their_moment_within_spheres_in_the_crystal_μB": {"Fe": 4.04, "Mn": 4.2}}, "ground_state": {"method": "r²SCAN+U", "program": "dft", "energy_above_hull_meV_per_atom": 0, "magnetic_order": "ferrimagnetic"}, "notes_on_the_results": {"notes": ["Another cut of this face gives 0.64 J/m²."]}, "run_times": {"this_property": ["The learned potential PET-OMat, first guess at the structure, which DFT may not use (40 atoms): 9 s on 4 vCPUs (AMD EPYC).", "The learned potential PET-OMat, screening and relaxations of candidate slabs, 4 runs: from 3.1 min (at most 96 atoms, 1 face) to 16 min (at most 200 atoms, 10 faces) on 16 vCPUs (AMD EPYC), summing to 28 min.", "r²SCAN+U relaxation in a fixed cell, 8 runs (spin-polarised, cell with vacuum): from 42 s (40 atoms, 6 k-points, 7 steps) to 6.9 min (200 atoms, 4 k-points, 7 steps) on 16 vCPUs (AMD EPYC), summing to 19 min.", "r²SCAN+U single point, 15 runs (spin-polarised): from 16 s (40 atoms, 36 k-points) to 4.6 min (200 atoms, 4 k-points, cell with vacuum) on 16 vCPUs (AMD EPYC), summing to 19 min.", "r²SCAN+U single point with band energies, 5 runs (spin-polarised): from 19 s (40 atoms, 16 k-points, bands at 1 k-point) to 16 min (200 atoms, 4 k-points, bands at 12 k-points, cell with vacuum) on 16 vCPUs (AMD EPYC), summing to 30 min.", "HSE06 single point with band energies (40 atoms, 16 k-points, bands at 5 k-points, spin-polarised): 65 s on 32 vCPUs (AMD EPYC).", "HSE06 single point, 4 runs (spin-polarised, cell with vacuum): from 89 s (40 atoms, 6 k-points) to 7.7 min (120 atoms, 2 k-points) on 16 vCPUs (AMD EPYC), summing to 16 min.", "Together these used 31 vCPU-hours.", "These runs were for 4 cuts of its faces together."]}}